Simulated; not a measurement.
{"formula": "VAlB4", "space_group": "P6/mmm", "property": "Bader charges", "method": {"name": "r²SCAN, with Bader's analysis of the density", "program": "our DFT code", "known_error": "In our tests on over 100 crystals, our DFT code's and VASP's mean charges of an element differed by 0.01 e in the median, and by about 0.3 e at most, in perchlorates, where our DFT code's match a calculation with all the electrons."}, "notes": ["A Bader charge is not an oxidation state: in a salt it's usually smaller, and in an alloy it also counts how the atoms share the space.", "Our own script averages the atoms' charges, and gives any maximum of the density on a bond between two like atoms of a non-metal or metalloid to those atoms.", "Electrons between the atoms, as in an electride, count as an atom's unless the density has a maximum there."], "caution": "The crystal's structure or ground state is in some doubt; see the notes after the results.", "structure": {"cell": {"a": 2.951, "c": 6.489}, "sites": [["V", "1a", 0, 0, 0], ["Al", "1b", 0, 0, 0.5], ["B", "4h", "1/3", "2/3", 0.2484]], "relaxed_in": "r²SCAN", "starting_structure": "a calculated one from the Open Quantum Materials Database"}, "values": {"mean_charges_e": {"V": 1.31, "Al": 2.37, "B": -0.92}, "mean_basin_volumes_Å3": {"V": 8.5, "Al": 4.0, "B": 9.1}}, "ground_state": {"method": "r²SCAN", "program": "our DFT code", "energy_above_hull_meV_per_atom": 39, "magnetic_order": "antiferromagnetic"}, "notes_on_the_results": {"notes": ["The remaining notes are on the crystal's structure and ground state.", "Another structure of this formula, one from Alexandria in space group Immm, lies 17 meV per atom below the crystal.", "Only some starts reach its moments, and DFT often gives such a metal moments that the real one lacks, so this one's may not be real."]}, "run_times": {"this_property": ["Our DFT code, r²SCAN single point with Bader charges (12 atoms, 1,500 k-points, spin-polarised): 29 s on 16 vCPUs (Intel Xeon)."]}}